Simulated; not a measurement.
{"formula": "SrZnB2O5", "space_group": "C2", "property": "orbital make-up of the electronic states", "method": {"name": "r²SCAN, with Löwdin's projections of the states", "program": "our DFT code", "known_error": "In our tests on 61 crystals, our DFT code and VASP agreed within 0.05 eV on a centre and 1 point on a share nine times in ten, but another choice of orbitals often changes a share by 10 to 60% of itself, and typically moves a centre by 0.1 eV, or by 0.3 for an early metal's d and 0.7 for a metal's p."}, "notes": ["Our DFT code projects the states on free atoms' orbitals, made orthogonal by Löwdin's method, and our own script averages over energy, so counts and shares are approximate.", "A shell's centre is the mean energy of the middle 80% of its filled states, over all its element's atoms, and its marks are the means around their 10% and 90% points. Its count includes its share of the bonds, so a formally empty shell has one too.", "What a shell has below the lowest energy that is counted, as in the 2s bands of N, O and F, is left out, so its count can be short.", "In our tests against measurement (in arXiv:1505.05245 and arXiv:2007.11150), r²SCAN put the d states of Zn and Cd 1.6 to 3.2 eV too high.", "Energies are from the valence-band top, and states are counted down to −12 eV, or −17 for Zn 3d. A shell may have gaps between its marks, so its centre is a mean and needn't be a level. Weight in a distant band can pull a mark far out, and the centre too.", "The shares of the highest filled and the lowest empty state are means over any states that are degenerate with them. Those within 0.3 eV can differ, since a flatter band nearby can outweigh that state.", "The empty d shell of Sr is projected on for the shares, and not for the counts.", "The d shell of Sr is wide enough to take in part of the neighbours' states, so its weight in the filled states can be too high.", "The remaining notes are on the crystal's structure and ground state.", "The gap in r²SCAN is typically 20 to 30% too narrow, by our tests."], "caution": "Some of these results are doubtful; see the notes after them.", "structure": {"cell": {"a": 6.214, "b": 9.062, "c": 3.816, "beta": 98.05}, "sites": [["Sr", "2a", 0, 0, 0], ["Zn", "2b", 0, 0.4157, 0.5], ["B", "4c", 0.1789, 0.7046, 0.3702], ["O", "2b", 0, 0.7716, 0.5], ["O", "4c", 0.1991, 0.2922, 0.8123], ["O", "4c", 0.226, 0.5591, 0.4235]], "relaxed_in": "r²SCAN", "starting_structure": "a calculated one, made by putting other elements into a structure from the Materials Project or the Crystallography Open Database and relaxing it with the learned potential PET-OMat"}, "values": {"filled_shells": {"Zn 3d": {"electrons_per_atom": 9.9, "centre_eV": -4.3, "lower_mark_eV": -5.7, "upper_mark_eV": -2.1}, "B 2p": {"electrons_per_atom": 1.1, "centre_eV": -4.84, "lower_mark_eV": -7.4, "upper_mark_eV": -2.5}, "O 2p": {"electrons_per_atom": 5.1, "centre_eV": -3.07, "lower_mark_eV": -6.5, "upper_mark_eV": -0.7}}, "shares_within_0.3_eV_of_the_valence_band_top_percent": {"O 2p": 82, "Zn 3d": 14, "Sr 4d": 1, "B 2p": 1, "the rest": 2}, "shares_within_0.3_eV_of_the_conduction_band_bottom_percent": {"O 2p": 6, "Sr 4d": 3, "B 2p": 1, "the rest": 90}, "shares_of_the_highest_filled_state_percent": {"O 2p": 85, "Zn 3d": 12, "Sr 4d": 1, "the rest": 2}, "shares_of_the_lowest_empty_state_percent": {"O 2p": 4, "Sr 4d": 3, "B 2p": 1, "the rest": 92}}, "ground_state": {"method": "r²SCAN", "program": "our DFT code", "energy_above_hull_meV_per_atom": 23, "magnetic_order": "none"}, "notes_on_the_results": {"notes": ["The rest of the states lies in shells that aren't named, such as most elements' outer s, or in no orbital, as between the atoms. At the conduction-band bottom it is so large that the named shells are a poor description. Most metals' empty p shells aren't projected on, so their neighbours' counts and shares take in part of that weight."]}, "run_times": {"this_property": ["Our DFT code, r²SCAN single point with density of states, 2 runs (9 atoms, 175 k-points, 1,815-point k-mesh for the density of states): 20 to 25 s each on 16 vCPUs (AMD EPYC).", "Of these, the runs added for the analysis of the shells (methods run: r²SCAN) used 5.3 vCPU-minutes.", "Of these, the runs added for the analysis of the band edges (methods run: r²SCAN) used 6.7 vCPU-minutes.", "A calculation may also rest on runs that weren't added for it."]}}